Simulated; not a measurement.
{"formula": "Li2PbGeS4", "space_group": "I-42m", "property": "refractive index and optical absorption", "method": {"name": "r²SCAN by independent particles, moved to HSE06's gap, without excitons, local fields, phonons or spin–orbit coupling", "program": "dft", "known_error": "In our tests on 54 crystals with direct gaps over 1.2 eV, it missed the refractive index measured below the gap by 3% on average, while Abbe numbers were about a quarter too high, and absorption near the edge was often only half the measured."}, "notes": ["The onsets share the error of HSE06's gap. In our tests on 56 compounds of Tl, Pb or Bi, HSE06 without spin–orbit coupling missed the measured gap by 0.5 eV on average, and was usually too wide.", "Coordinates of k are in the reciprocal axes of the conventional cell.", "The remaining notes are on the crystal's structure and ground state.", "The gap in r²SCAN is typically 20 to 30% too narrow, by our tests.", "With spin–orbit coupling a gap in r²SCAN is usually too narrow, so it needn't be nearer the real one than the gap without."], "caution": "Some of these results are doubtful; see the notes after them.", "values": {"refractive_index_at_long_wavelengths": 2.56, "electronic_permittivity": 6.55, "refractive_index_at_589_nm": 2.78, "refractive_index_at_589_nm_by_polarisation": {"across c": 2.78, "along c": 2.77}, "birefringence_at_long_wavelengths": 0.008, "birefringence_at_589_nm": 0.016, "abbe_number": 8.5, "onset_of_direct_absorption_at_1_per_μm_eV": 3.09, "onset_above_band_gap_eV": 0.04, "onset_of_direct_absorption_at_10_per_μm_eV": 3.23, "direct_absorption_at_589_nm_per_μm": 0, "efficiency_of_an_ideal_solar_cell_0.5_μm_thick_by_direct_absorption_percent": 3.5}, "structure": {"cell": {"a": 6.523, "c": 7.872}, "sites": [["Li", "4d", 0, 0.5, 0.25], ["Pb", "2a", 0, 0, 0], ["Ge", "2b", 0, 0, 0.5], ["S", "8i", 0.197, 0.197, 0.3388]], "relaxed_in": "r²SCAN", "starting_structure": "a measured one from the Crystallography Open Database"}, "measured": ["The measured optical gap is 2.41 eV, reported as an indirect gap, at an unstated temperature, taken here to be of the form with space group I-42m (Aitken et al., Chemistry of Materials, 2001).", "A measured optical gap includes the effect of vibrations, which usually narrow it, by as much as 1 eV in the widest gaps. The exciton's binding lowers it too, and only some calculations include that. It can lie above a calculated one where the gap is indirect or forbidden, or where it is read from a Tauc plot, which depends on the kind of transition that is assumed."], "ground_state": {"method": "r²SCAN", "program": "dft", "energy_above_hull_meV_per_atom": 0, "magnetic_order": "none"}, "notes_on_the_results": {"notes": ["Every transition is moved up by 0.40 eV, which makes the least direct gap 3.09 eV, as in HSE06. The band gap in HSE06 is 3.05 eV, and without phonons nothing is absorbed between the two.", "The transition across r²SCAN's least direct gap, at a point near k = (0.69, 0, 0.17), is allowed: its Kane energy 2|p|²/m is 1.84 eV, as a mean over polarisations (2.6 across c and 0.32 along c).", "The polarisations' onsets lie close together: their spread, from where one reaches 1 per μm to where all do, is 0.03 eV.", "Up to 10 eV, the mean ε₂, smoothed, has peaks of 11 at 4.1 eV, 10 at 4.8 eV and 8.1 at 7.4 eV.", "Sunlight (AM1.5G) offers 1.6 mA/cm² above the band gap of 3.05 eV, of which a film 500 nm thick on a mirror, with no reflection at its front, absorbs 1.4. With only the radiative loss of a perfect absorber with that gap, a film's efficiency would be 3.5%.", "Spin–orbit coupling, which is left out, narrows the least direct gap by 0.90 eV, and may move the onsets by as much. The Abbe number would be lower, with the edge so near to blue light. A solar cell's efficiency could be far from this one."]}, "run_times": {"this_property": ["HSE06 single point with band energies (8 atoms, 75 k-points, bands at 9 k-points): 22 s on 16 vCPUs (AMD EPYC).", "r²SCAN single point with independent-particle optics, 2 runs (8 atoms, 5×5×5 k-mesh): 10 s (1 k-point for the optics, 16 empty bands) and 54 s (33 empty bands) on 4 vCPUs (AMD EPYC).", "Together these used 10 vCPU-minutes."]}}